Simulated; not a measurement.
{"formula": "N2O4", "space_group": "P2_1/c", "property": "lattice thermal conductivity", "of": {"temperature_K": 600}, "method": {"name": "the phonons' Boltzmann equation by relaxation times, with three-phonon and isotope scattering, and wave-like tunnelling between branches, on forces from r²SCAN+rVV10", "program": "The DFT code and phono3py 4.13, with our own scripts for the force constants", "known_error": "In our tests near 300 K, some in PBEsol, crystals that were too anharmonic for this method or had imaginary modes came out at 0.3 to 4 times the measured value."}, "notes": ["An element's sites are numbered in the order in which the structure lists them.", "Wavevectors q are in the reciprocal axes of the conventional cell.", "The remaining notes are on the crystal's structure and ground state.", "In a crystal of molecules, the gap in r²SCAN+rVV10 was typically 35 to 45% narrower than by G₀W₀ in our tests."], "caution": "Some of these results are doubtful; see the notes after them.", "structure": {"cell": {"a": 5.824, "b": 4.578, "c": 6.292, "beta": 119.32}, "sites": [["N", "4e", 0.1628, 0.0058, 0.0187], ["O", "4e", 0.2031, 0.687, 0.4151], ["O", "4e", 0.2894, 0.2034, 0.142]], "relaxed_in": "r²SCAN+rVV10", "starting_structure": "a calculated one from the Materials Project"}, "values": {"conductivity_W_per_m_K": null}, "ground_state": {"method": "r²SCAN+rVV10", "program": "dft", "energy_above_hull_meV_per_atom": 0, "magnetic_order": "none"}, "notes_on_the_results": {"notes": ["The conductivity isn't settled, since the fitted force constants give imaginary phonons, among them one of 16i cm⁻¹ at q = (1/4, 0, −1/12) (in the Brillouin zone of P2_1/c), moving the atoms mostly along b, with 70% of its kinetic energy on O (35% on O2 and 34% on O1) and 30% on N, so the crystal may be unstable at 0 K in this method, though the error from the fit or the k-points can be as large in a soft mode.", "With the imaginary modes simply left out, phono3py gives 1.1 W/(m K) at 600 K, as a mean over directions, with principal values from 0.93 to 1.3. That is by relaxation times and tunnelling, and without four-phonon scattering. It may be far off, and counts as no value. In our test in DFT, five real crystals with modes of up to 110i cm⁻¹ came out at 0.3 to 1.9 times their measured conductivities.", "A separate calculation of its harmonic spectrum, by frozen waves, found no imaginary mode at its own wavevectors."]}, "run_times": {"this_property": ["Drawing of randomly displaced supercells: 2 s on 4 vCPUs (Intel Xeon).", "r²SCAN+rVV10 single point, 86 runs: from 3 s (48 atoms, 2×2×2 k-mesh) to 17 s (60 atoms, 9 k-points) on 16 vCPUs, summing to 9.1 min.", "r²SCAN+rVV10 single point, 36 runs: from 6 s (36 atoms, 2×2×2 k-mesh) to 13 s (48 atoms, 6 k-points) on 4 vCPUs (Intel Xeon), summing to 5.5 min.", "r²SCAN DFPT permittivity and Born charges with their ground state (12 atoms, 64 k-points, further k-points of its own for the field's response): 12 s on 16 vCPUs (AMD EPYC).", "phono3py, harmonic phonons, after a fit of force constants to given forces (12 atoms, 693 q-points): 74 s on 16 vCPUs (AMD EPYC).", "phono3py, phonon Boltzmann transport by relaxation times with three-phonon scattering, after a fit of force constants to given forces (12 atoms, 693 q-points): 3.9 min on 16 vCPUs (AMD EPYC).", "Together these used 4.2 vCPU-hours."]}}